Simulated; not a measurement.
{"fragment": "cyclo[C(CCH3)CCCHCH]", "formula": "C7H5", "face": "NiSi(111)", "about": "Part of a network of reactions for the thermal atomic layer deposition of NiSi on itself. The slab was cut from the crystal at rev-vdW-DF2's lattice (a = 5.156, b = 3.364, c = 5.600 Å), and is 8.2 Å thick, with its lowest 57% of atoms held and Ni and Si outermost. In rev-vdW-DF2 it had the lowest surface energy, by only 1 to 3%, of 39 endings of 9 low-index faces that aren't polar, each in its smallest cell, at chemical potentials midway between those of the film's equilibria with its two neighbouring solids. In rev-vdW-DF2's tests of this slab with Cl, CO and an adatom, a finer k-mesh than the energies' moved an energy of adsorption by up to 0.01 eV (0.8%), a wider cell (where the site was the same) by 0.009 eV (0.7%), and more held layers by 0.03 eV (2.3%), where the percentages are of those energies' mean size.", "method": "Plane-wave PAW DFT. rev-vdW-DF2 made the structures and vibrations, from starts that learned potentials proposed, and r²SCAN+rVV10, optB88-vdW and RPBE are single points on those structures. optB88-vdW is close kin to rev-vdW-DF2, so their agreement shows little, and RPBE has no dispersion, so it binds large fragments too weakly. A star marks what is adsorbed. Each fragment is alone in its cell on a clean face, where a film that grows is crowded and rough. Energies are electronic, with no zero-point energy unless they say so. The slab is Ni42Si48, with its lowest 51 atoms held, in a cell of 1.16 nm² by 25 Å, with a dipole correction. Its k-mesh is 2×2 shifted for structures and 3×3 shifted for energies, which are extrapolated from a Gaussian smearing of 0.2 eV. Each energy had a search for lower electronic states. rev-vdW-DF2's also tested for a magnet, and the other methods have spin only where it found one. Free molecules and solids were relaxed in rev-vdW-DF2 too, in cells and meshes of their own, and each method has one cutoff for them and the slab. Atoms count as bonded within 1.22 times the sum of their covalent radii plus 0.1 Å, and hollows of different stacking aren't told apart. Wavenumbers are with the slab held still, so by the reduced mass the stretch of a bond to one of its atoms is too low, by up to about half where that atom is much the lighter.", "search": "The learned potential PET-MAD relaxed 112 starts, which were made by docking it at random sites. It then tried 96 changes to the lowest. Another learned potential relaxed 144 more starts. DFT relaxed 5 of the proposed structures.", "known_errors": ["Against 9 binding energies of H, O and small molecules on Ru, Rh and Ir, derived from measurements, the mean absolute error was 0.33 eV (29% of the mean size) in rev-vdW-DF2, 0.49 (43%) in r²SCAN+rVV10, 0.33 (29%) in optB88-vdW and 0.29 (25%) in RPBE. In rev-vdW-DF2, all of them were too strong. RPBE's error is mostly that of NH₃ and two alkanes, which it binds too weakly or not at all. In rev-vdW-DF2, 7 differences between them of over 0.2 eV (0.61 on average) were 25% off, and 100% had the right sign. So rev-vdW-DF2 missed our pass mark (0.2 eV and 25%, with differences under 50% off and 85% right in sign). Trends between faces are barely tested. No measured case had a halogen, a precursor or a large ligand, or was on Mo or a compound.", "A random 75 early fragments were searched again, about three times as hard and from another seed. In rev-vdW-DF2 that found a state over 0.1 eV lower (3% of a mean formation energy) in 6 of them, by at most 0.8 eV. The larger ones among them had had about 50 to 65 starts on PET-MAD, where later ones have 112."], "first_starts_that_became_something_else_on_PET-MAD": {"[CH3][C]1[C]2[C][C][CH][CH]12*": 1, "cyclo[C(CCH2)CCCHCH]* + H*": 1}, "formation_energy_eV": {"reaction": "7 CH4(g) → cyclo[C(CCH3)CCCHCH]* + 11.5 H2(g)", "rev-vdW-DF2": 7.1, "r²SCAN+rVV10": 7.95, "optB88-vdW": 7.1, "RPBE": 9.14, "range": "2.04 eV, 26% of their mean size (0.85 eV without RPBE)", "signs": "agree"}, "in_rev-vdW-DF2": {"bonded": "C to 1 Ni and 1 Si (×2); C to 1 Ni; C to 2 Si", "bonds_to_the_slab_Å": {"C5–Si(s)": [1.89], "C5–Ni(s)": [2.22], "C6–Ni(s)": [2.21], "C7–Si(s)": [1.88], "C7–Ni(s)": [2.1], "C8–Si(s)": [1.95, 2.09]}, "own_bonds_Å": {"C1–C5": 1.5, "C5–C6": 1.42, "C6–C7": 1.46, "C7–C8": 1.5, "C8–C9": 1.46, "C6–C11": 1.45, "C9–C11": 1.37}, "bader_charge_e": -2.51, "bader_charges_e": {"C1": 0.03, "C5": -0.73, "C6": -0.06, "C7": -0.81, "C8": -0.99, "C9": -0.03, "C11": -0.04}, "work_function_eV": {"clean": 4.92, "with_it": 4.32}, "d_band_centre_of_the_bonded_atoms_when_clean_eV": -2.02, "largest_move_of_a_slab_atom_Å": 0.47, "wavenumbers_cm-1": "106 135 152 188 252 293 309 333 341 406 531 590 635 709 761 844 897 922 973 1030 1049 1078 1098 1132 1238 1308 1346 1400 1422 1428 1453 2914 2967 2991 3102 3125", "poses_and_their_eV_above_it_on_the_structures_mesh": [["C to 1 Ni and 1 Si (×2); C to 1 Ni; C to 2 Si", 0.0], ["C to 1 Si; C to 1 Ni; C to 1 Ni and 1 Si; C to 2 Si", 0.15], ["C to 1 Si; C to 1 Ni and 1 Si; C to 2 Si", 0.16], ["C to 1 Si; C to 1 Ni and 2 Si (×2)", 0.27], ["C to 1 Si; C to 2 Si; C to 1 Ni and 1 Si", 0.3]], "structure_Å": "C1 0.00 0.00 2.61; H2 0.24 0.73 3.40; H3 -0.97 0.30 2.19; H4 -0.12 -0.99 3.09; C5 1.10 0.01 1.58; C6 2.29 -0.73 1.80; C7 3.29 -0.84 0.74; C8 4.18 -1.98 1.10; C9 3.77 -2.36 2.45; H10 4.25 -3.16 3.01; C11 2.67 -1.65 2.85; H12 2.11 -1.81 3.77; Ni(s) 1.45 -1.34 -0.15; Si(s) 1.01 0.98 -0.03; Si(s) 3.63 0.54 -0.49; Si(s) 3.11 -3.22 -0.19; Si(s) 5.82 -2.22 0.08"}, "run_times": ["a search for a fragment's poses with the learned potential PET-MAD (102 atoms): 858 s on 16 vCPUs (AMD EPYC).", "relaxations with a learned potential, and not DFT (102 atoms): 31 s on one shared H100.", "rev-vdW-DF2 relaxation of a slab, 6 runs (90 to 102 atoms): 40 to 291 s each on 16 vCPUs (AMD EPYC).", "rev-vdW-DF2 single point on a slab, with a search for lower electronic states, 3 runs (90 to 102 atoms): 27 to 357 s each on 16 vCPUs (AMD EPYC).", "r²SCAN+rVV10 single point on a slab, with a search for lower electronic states, 2 runs (90 to 102 atoms): 126 to 262 s each on 16 vCPUs (AMD EPYC).", "optB88-vdW single point on a slab, with a search for lower electronic states, 2 runs (90 to 102 atoms): 44 to 86 s each on 16 vCPUs (AMD EPYC).", "RPBE single point on a slab, with a search for lower electronic states, 2 runs (90 to 102 atoms): 29 to 62 s each on 16 vCPUs (AMD EPYC).", "rev-vdW-DF2 force constants of an adsorbate by finite differences in the DFT code, 2 runs (102 atoms): 756 to 964 s each on 16 vCPUs (AMD EPYC)."]}